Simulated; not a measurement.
{"formula": "BiInV2O8", "space_group": "P-3m1", "property": "elastic stiffness", "method": {"name": "r²SCAN, from the stresses under strains of about 1% with the atoms relaxed, at 0 K", "program": "dft", "known_error": "In our tests of r²SCAN on semiconductors and insulators without moments, the bulk modulus was typically 6% from the measured one (167 crystals), and the shear modulus 4%, mostly too high (57)."}, "notes": ["The constants are the independent ones, in Voigt's notation, with x along a and y in the plane of a and b.", "The first three moduli are a polycrystal's, as Hill's means of Reuss's and Voigt's bounds, and they give the sound speeds and the Debye temperature. The hydrostatic bulk modulus is a single crystal's, in the limit of zero pressure. The minimum conductivity is Cahill's estimate of what vibrations alone would carry in the same solid fully disordered, at high temperature, and isn't the crystal's.", "An elastically stable crystal can still have unstable vibrations.", "The values leave out spin–orbit coupling.", "The remaining notes are on the crystal's structure and ground state.", "With spin–orbit coupling a gap in r²SCAN is usually too narrow, so it needn't be nearer the real one than the gap without."], "values": {"bulk_modulus_GPa": 105, "shear_modulus_GPa": 27.9, "young_modulus_GPa": 77.0, "poisson_ratio": 0.38, "elastically_stable": true, "elastic_constants_GPa": {"C11": 152, "C12": 87.2, "C13": 74.6, "C33": 165, "C44": 20.7, "C14": 7.2}, "density_g_per_cm3": 5.08, "hydrostatic_bulk_modulus_GPa": 105, "bulk_modulus_bounds_GPa": [105, 105], "shear_modulus_bounds_GPa": [25.7, 30.2], "universal_anisotropy_index": 0.87, "bulk_over_shear_modulus": 3.74, "young_moduli_along_x_y_z_GPa": [88.3, 88.3, 119], "linear_compressibilities_along_x_y_z_per_TPa": [3.2, 3.2, 3.17], "longitudinal_sound_speed_km_per_s": 5.28, "transverse_sound_speed_km_per_s": 2.35, "mean_sound_speed_km_per_s": 2.65, "debye_temperature_K": 319, "minimum_lattice_thermal_conductivity_W_per_m_K": 0.91}, "structure": {"cell": {"a": 5.658, "c": 6.529}, "sites": [["Bi", "1a", 0, 0, 0], ["In", "1b", 0, 0, 0.5], ["V", "2d", "1/3", "2/3", 0.2037], ["O", "2d", "1/3", "2/3", 0.9563], ["O", "6i", 0.1618, 0.8382, 0.278]], "relaxed_in": "r²SCAN", "starting_structure": "a calculated one from the Alexandria database"}, "ground_state": {"method": "r²SCAN", "program": "dft", "energy_above_hull_meV_per_atom": 87, "magnetic_order": "none"}, "notes_on_the_results": {"notes": ["The remaining notes are on the crystal's structure and ground state.", "Without spin–orbit coupling, a wide gap in r²SCAN of an oxide of Bi is typically within about 10% of the measured edge of absorption."]}, "run_times": {"this_property": ["r²SCAN relaxation in a fixed cell for the elastic constants, 4 runs (12 atoms, 5×5×5 k-mesh): from 9 s to 15 s (both of those: 6 steps) on 16 vCPUs, summing to 51 s.", "r²SCAN relaxation in a fixed cell for the elastic constants (12 atoms, 5×5×5 k-mesh, 1 step): 14 s on 4 vCPUs (AMD EPYC).", "Together these used 15 vCPU-minutes."]}}